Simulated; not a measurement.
{"film": "Mo", "face": "Mo(110)", "precursor": "Mo(N(CH3)2)4", "co_reactants": ["N2H4"], "about": "A calculated cycle of thermal atomic layer deposition (ALD), in growth on one face of the film itself, so it says nothing of nucleation on another material. Its values are calculated, and use a measurement only where they say so. The precursor and the process may never have been tried, and volatility wasn't calculated. * marks an adsorbed species, (g) a gas and (s) a solid. Formulas show which atoms are joined, and no multiple bonds.", "caveat": "In rev-vdW-DF2's tests of this slab with Cl, CO and an adatom, a finer k-mesh than the energies' moved an energy of adsorption by up to 0.03 eV (1.5%), a wider cell (where the site was the same) by 0.02 eV (0.8%), and more held layers by 0.02 eV (0.9%), where the percentages are of those energies' mean size.", "series": ["Thermal ALD on Mo(110) with N2H4, in which the metal's precursor changes", "Thermal ALD on Mo(110) from Mo(N(CH3)2)4, in which the co-reactant changes", "Thermal ALD from Mo(N(CH3)2)4 and N2H4, in which the film or its face changes"], "conditions": "Mo(N(CH3)2)4 at 10 Pa for 2 s, then N2H4 at 100 Pa for 10 s, each followed by 5 s in vacuum.", "method": {"slab": "The slab was cut from the crystal at rev-vdW-DF2's lattice (a = 3.149 Å), and is 6.7 Å thick, with its lowest 50% of atoms held.", "dft": "Plane-wave PAW DFT in our DFT code. Each adsorbed fragment and each step was calculated alone on a slab about 11 to 14 Å wide. Learned potentials proposed poses and paths, and rev-vdW-DF2 gave the structures and the adsorbates' harmonic vibrations. r²SCAN+rVV10, optB88-vdW and RPBE are single points on those. optB88-vdW is close kin to rev-vdW-DF2, so their agreement shows little. RPBE has no dispersion, and can leave a molecule unbound on those structures, which acts as a false barrier to its landing, so its kinetics means little for bulky precursors.", "network": "The steps were listed by rule: the loss of each ligand, the scissions of small fragments, chosen transfers of H and of ligands, and the ways to volatile products. A step outside that list may be faster. A metal complex or silane that any of our cycles doses is taken only in the pose in which it lands, even where a step makes it on the face. Some have a form that is lower by 0.2 to about 2 eV, so such a step can be far too slow. A larger ligand breaks down only by the one or two routes that a rough search with the learned potential PET-MAD found easiest, and takes H in one order. That choice matters: for one Ru precursor, adding other cycles' carbon fragments cut the growth 7 to 600 times, and the precursor's own deposition thousands of times.", "rates": "Harmonic transition-state theory, on the adsorbates' own modes less a saddle's lowest, with those under 50 cm⁻¹ raised to that, and ideal gases with their full entropy. There's no tunnelling, and equivalent paths count once. Diffusion and a molecule's landing in its adsorbed state are assumed to have no barrier. An atom joins or leaves a solid, with no barrier, as a bare adatom. On a flat face a lone one usually lies well above the solid, so the last ligand may leave more easily at a real step or island. A metal atom can also do so with one of the face's O, as at a kink, and in a further run with one halogen. Either can give etching, which may or may not be real. Where DFT's layers of a compound film's own elements, or of Al or Zn, gather into islands, atoms also pass straight between those and the solids, which can speed etching as well as growth, though a step's values are a lone adatom's. Other atoms first have to leave theirs.", "simulation": "Our own mean-field rate equations, with 15 sites a nm² and nothing fitted to measurements, ran from the clean face for up to 100 cycles. Residues can go on building up for thousands, so even a growth that isn't marked as still changing may later fall, or stop. By-products never return, one with a metal, Si or B but no C or H leaves no faster than its vapour pressure in that functional allows (where it isn't also a reactant, and the calculated solids and 100 Pa of O2 can make it up; RPBE's is often many powers of ten above the others', and can give false etching), and the face keeps its structure. In a cycle, residues stay on top and block the face, and a solid that their chemical potentials favour is only noted. The precursor was also run by itself, on the steps that all its cycles on this face share, and once more with its metal's carbides, nitrides, oxides and phosphides free to grow and one atomic layer of the film within reach. Any carbon of its own can also become graphite, with no barrier, in a third such run, and in no other. In those three its own O, and its N except on a nitride, are crowded as its other fragments are. No other solid has a surface of its own, so the model can miss the growth of an oxide that ends a real window. The cycles ended sooner only where they repeated exactly, or were very slow to integrate. Any others are marked as still changing if their deposit varied by over 5% plus 0.005 atoms a nm² in the last 30, unless they swing. A swing's mean can depend on the time steps. Bare foreign adatoms that are under 1e-20 a site name no solid, unless the face also holds islands of them, or bare carbon chains.", "crowding": "A fragment's binding weakens as in DFT's layers of it, or of one with the same two or more atoms other than H, and steeply beyond the densest, which a small cell can make too sharp for a large ligand. Any other, and NH3, is raised by the layer's spreading pressure times its van der Waals footprint, and if it's volatile by at most its binding. Any attraction in DFT's layers is left out, unless single atoms gather into islands. A gas with a calculated vapour pressure counts as volatile above 1e-4 Pa, a sharp switch that can itself start or stop the growth. Only this cycle's own layers lend their curves, so another cycle on this face may crowd the same fragment differently. A molecule that may lie on top of the layer takes almost no room, so one that evaporates slowly can pile up past a layer. A metal complex's saddle is raised as its reactants are, and any other by the mean of its two sides. There are no hydrogen bonds between unlike species, so NH3 and H2O are hindered too much. In 5678 of our rev-vdW-DF2 calculations of a fragment or a saddle in a layer of another, made after this rule was chosen, the mean rise was 0.52 eV, and 0.80 eV by this rule, whose mean error was 0.50 eV (77% of the rises' mean size). 40% of those layers were of O, CO, Cl or F, and 75% on pure metals. A full layer can jam, since a step's products need their whole size in it, which can give a false lack of growth. Growth can be very sensitive to those sizes: making one residue 7% smaller cut one cycle's a hundredfold, and giving fragments that differ only in H their own sizes, in place of one, moved some onsets by over 200 K, in several functionals alike. The model also assumes that H crowds only H, that bare metal atoms crowd only each other, that a co-reactant's own O, N, halogen, Si, B, Al or Zn species crowd only each other (but for O beside a halide or oxide precursor), and that all the rest crowd each other. In DFT's layers those groups do crowd each other. The assumption stands in for a real layer's defects and for reactions on top of it, so the groups' amounts can add up to more than a real face holds. One further run has a single group. Where a layer was calculated in two cells, and its lone fragment binds more strongly in the wider one than in the narrower, that gain is left out, as is any smaller repulsion."}, "checks_against_measurements": ["This model missed our pass mark against published processes (70% of each outcome right, and temperatures within 50 K, better than guessing their median and 75% in order). So did an earlier version, whose cases guided its changes. It ran at its own doses, on flat faces, and is fitted to no case, but wasn't built blind to any. Growth counted, self-limited or not, at any temperature that the paper tried, unless one foreign solid stayed favoured. The figures are rev-vdW-DF2's. Its new cases are too few for a pass. Of 6 processes that grew the metal, it grew it in 3, but all of those are just old cases with one more dose. In 6 that grew an oxide or a nitride, it grew no metal, but nothing else either. For 7 precursors, its temperatures of decomposition were a mean 219 K from the published ones (42% of the absolute temperature; +162 K with its sign), or 120 K (23%; +40 K) if their carbon can become graphite, against 85 K for guessing their median. Many of the published ones are only upper bounds, and one is disputed. On the old cases, which are no test of the changes, it grew the metal in 19 of the 24 that did (RPBE in 4, and rev-vdW-DF2 in 2 if every adsorbate crowds every other), and wrongly in 3 of the 11 that didn't. It was off by 78 K (16%; +58 K) in 18 lowest reported temperatures of growth, against 47 K for guessing, and by 267 K (50%; +255 K) in 8 of decomposition, or 126 K (24%; +37 K) with graphite, against 86 K. Temperatures outside 50 to 650 °C count as those ends, and without graphite 9 of the 15 precursors didn't decompose below 650 °C. Most of the processes that grew the metal burn the ligands of Ru, Rh or Ir, and none confirms the model's growth from a chloride, or of a silicide or an aluminide.", "Against the tabulated enthalpies of 26 whole reactions of 12 precursors (halides, carbonyls and RuO₄), for each molecule of precursor, the mean absolute error was 1.57 eV (47% of the mean size) in rev-vdW-DF2, 1.59 (47%) in r²SCAN+rVV10, 1.94 (57%) in optB88-vdW and 1.76 (52%) in RPBE. Every one was too far uphill in every method, so the methods' spread doesn't show this error. VASP repeated three of them in all but RPBE, and was a further 0.05 to 0.36 eV uphill (2% to 13% of the error). In rev-vdW-DF2, 93 differences between them of over 0.3 eV (5.1 on average) were 15% off, and 95% had the right sign. So rev-vdW-DF2 missed our pass mark (0.5 eV and 15%). For 3 that burn two precursors' ligands, the mean absolute error was 5.53 eV (8.9% of the mean size) in rev-vdW-DF2, 4.46 (7.1%) in r²SCAN+rVV10, 5.67 (9.1%) in optB88-vdW and 4.88 (7.8%) in RPBE. So rev-vdW-DF2 missed our pass mark (the same).", "Against 15 barriers of small molecules on Ru, Rh, Ir and NiAl, derived from measurements (three are those of functionals that match molecular beams, one of them RPBE), the mean absolute error was 0.41 eV (46% of the mean size) in rev-vdW-DF2, 0.50 (55%) in r²SCAN+rVV10, 0.35 (39%) in optB88-vdW and 0.16 (18%) in RPBE. On average rev-vdW-DF2 put the 7 from the gas 0.56 eV (77%) too low, the 5 splittings on the surface 0.29 eV (31%) too low and the 3 recombinations 0.28 eV (22%) too high. In rev-vdW-DF2, 29 differences between them of over 0.2 eV (0.87 on average) were 58% off, and 86% had the right sign. So rev-vdW-DF2 missed our pass mark (0.2 eV and 25%, with differences under 50% off and 85% right in sign). RPBE met it. Trends between faces are barely tested. No measured case had a halogen, a precursor or a large ligand, or was on Mo or a silicide.", "Against 9 binding energies of H, O and small molecules on Ru, Rh and Ir, derived from measurements, the mean absolute error was 0.33 eV (29% of the mean size) in rev-vdW-DF2, 0.49 (43%) in r²SCAN+rVV10, 0.33 (29%) in optB88-vdW and 0.29 (25%) in RPBE. In rev-vdW-DF2, all of them were too strong. RPBE's error is mostly that of NH₃ and two alkanes, which it binds too weakly or not at all. In rev-vdW-DF2, 7 differences between them of over 0.2 eV (0.61 on average) were 25% off, and 100% had the right sign. So rev-vdW-DF2 missed our pass mark (0.2 eV and 25%, with differences under 50% off and 85% right in sign). Trends between faces are barely tested. No measured case had a halogen, a precursor or a large ligand, or was on Mo or a compound."], "this_network": {"fragments": 51, "steps": {"with a saddle": 89, "with an estimated top": 3}, "layers": 12}, "how_steps_are_given": "Each functional's list is the reaction energy and the barrier (electronic, in eV), and log10 of the rate constant per second at 200, 300 and 400 °C. All are for the bare face, and count from reactants that lie apart, so crowding changes them. A rate is the constant times each reactant's coverage, and a landing's is for one site at its dose's pressure. The bonds and the prefactor are rev-vdW-DF2's, and the prefactor goes with the electronic barrier at 300 °C. The lists of fastest steps rank only scissions, chosen transfers and desorption, and not additions or most other reverse steps, which may be faster.", "cycle": {"simulation": "rev-vdW-DF2's at 450 °C", "outcome": "self-limited growth, with solid MoC favoured", "its last cycle's balance for each Mo atom, to two figures, without traces but with side reactions, which an endless supply of gas can make huge": "Mo(N(CH3)2)4(g) + 81 N2H4(g) → Mo(s) + 8 HCN(g) + 170 H2(g) + 79 N2(g)", "route": "One closed route along that cycle's net flows, for one unit of Mo. Others run beside it, so its net reaction needn't be the balance.", "net": {"reaction": "Mo(N(CH3)2)4(g) + 2 N2H4(g) → Mo(s) + 8 HCN(g) + 12 H2(g)", "electronic energy, and free energy at 200, 300 and 400 °C with each gas at 1 bar, in eV": {"rev-vdW-DF2": [12.69, -1.47, -3.79, -6.13], "r²SCAN+rVV10": [14.35, 0.18, -2.13, -4.48], "optB88-vdW": [12.18, -1.99, -4.3, -6.65], "RPBE": [10.65, -3.52, -5.83, -8.18]}, "agreement": "The functionals agree on the sign at 300 °C, where they differ by up to 3.70 eV, or 92% of its mean size.", "by_other_methods": {"about": "Enthalpy at 298 K, partly from measurement. The gases and the solid's free atoms are in each method, in Gaussians, with rev-vdW-DF2's vibrations. The atoms condense by their elements' measured enthalpies of sublimation (CRC Handbook, 2000), and a compound forms from its elements in rev-vdW-DF2. It has no spin–orbit coupling, whose lowering of a heavy atom would put deposition further downhill. No rate or simulation uses it. Against the tabulated enthalpies of 12 reductions of gaseous halides and oxides by H₂, the mean absolute error was 0.46 eV (20% of the mean size) in ωB97M-V, 0.55 (23%) in ωB97M(2) and 0.35 (15%) in CCSD(T). So ωB97M-V missed our pass mark (0.5 eV and 15%). On the 26 reactions by which the slabs' methods were checked, the mean absolute error was 0.72 eV (21% of the mean size) in ωB97M-V, 0.85 (25%) in ωB97M(2) and 0.32 (9.4%) in CCSD(T). On the 3 that burn ligands, the mean absolute error was 1.68 eV (2.7% of the mean size) in ωB97M-V, 1.68 (2.7%) in ωB97M(2) and 0.32 (2.1%) in CCSD(T) (on the 1 that gave a value). No scored case had Rh or Ir.", "enthalpy_at_25_°C_eV": {"CCSD(T)": 7.53, "ωB97M-V": 8.6, "ωB97M(2)": 8.26}}}, "doses": [{"dose": "Mo(N(CH3)2)4", "sum": "Mo(N(CH3)2)4(g) → Mo(s) + 12 H2(g) + 4 CN* + 4 C*", "steps": [{"step": "Mo(N(CH3)2)4(g) → Mo(N(CH3)2)4*", "rev-vdW-DF2": [-4.01, 0.0, 3.7, 3.6, 3.6], "r²SCAN+rVV10": [-4.4, 0.0, 3.7, 3.6, 3.6], "optB88-vdW": [-3.98, 0.0, 3.7, 3.6, 3.6], "RPBE": [-0.48, 0.0, -0.5, -1.3, -1.8]}, {"step": "Mo(N(CH3)2)4* → Mo(N(CH3)2)3* + N(CH3)2*", "rev-vdW-DF2": [-1.55, 0.05, 12.4, 12.5, 12.6], "r²SCAN+rVV10": [-1.57, 0.05, 12.4, 12.5, 12.5], "optB88-vdW": [-1.57, 0.04, 12.5, 12.6, 12.6], "RPBE": [-2.1, 0.0, 13.0, 13.1, 13.1], "bonds_at_the_saddle": "Mo–N 2.77 Å", "log10_prefactor": 12.9}, {"step": "Mo(N(CH3)2)3* → Mo(N(CH3)2)2* + N(CH3)2*", "rev-vdW-DF2": [-0.82, 0.54, 7.4, 8.4, 9.0], "r²SCAN+rVV10": [-0.87, 0.54, 7.3, 8.3, 9.0], "optB88-vdW": [-0.78, 0.54, 7.3, 8.3, 9.0], "RPBE": [-0.64, 0.5, 7.8, 8.7, 9.3], "bonds_at_the_saddle": "Mo–N 2.90 Å", "log10_prefactor": 13.1}, {"step": "Mo(N(CH3)2)2* → Mo(CH3NCH2)(N(CH3)2)* + H*", "rev-vdW-DF2": [-0.77, 0.82, 5.5, 6.7, 7.5], "r²SCAN+rVV10": [-0.88, 0.84, 5.3, 6.5, 7.4], "optB88-vdW": [-0.64, 0.95, 4.1, 5.6, 6.6], "RPBE": [-0.55, 1.03, 3.3, 4.9, 6.0], "bonds_at_the_saddle": "C–H 1.37 Å", "log10_prefactor": 13.9}, {"step": "Mo(CH3NCH2)(N(CH3)2)* → Mo(N(CH3)2)* + CH3NCH2*", "rev-vdW-DF2": [0.54, 0.98, 2.6, 4.5, 5.8], "r²SCAN+rVV10": [0.56, 1.04, 2.1, 4.0, 5.3], "optB88-vdW": [0.53, 0.95, 2.9, 4.7, 6.0], "RPBE": [0.47, 0.94, 3.2, 4.9, 6.1], "bonds_at_the_saddle": "Mo–N 2.92 Å", "log10_prefactor": 13.1}, {"step": "Mo(N(CH3)2)* → Mo* + N(CH3)2*", "rev-vdW-DF2": [-0.13, 0.48, 7.9, 8.7, 9.4], "r²SCAN+rVV10": [-0.15, 0.46, 8.1, 9.0, 9.5], "optB88-vdW": [-0.12, 0.48, 7.9, 8.7, 9.3], "RPBE": [-0.07, 0.55, 7.1, 8.1, 8.8], "bonds_at_the_saddle": "Mo–N 2.54 Å", "log10_prefactor": 13.0}, {"step": "N(CH3)2* → CH3NCH2* + H*", "times": "3", "rev-vdW-DF2": [-0.8, 0.67, 7.1, 8.1, 8.8], "r²SCAN+rVV10": [-0.91, 0.65, 7.3, 8.3, 8.9], "optB88-vdW": [-0.7, 0.78, 5.9, 7.1, 8.0], "RPBE": [-0.68, 0.76, 6.1, 7.3, 8.1], "bonds_at_the_saddle": "C–H 1.40 Å", "log10_prefactor": 14.0}, {"step": "CH3NCH2* → CH3NCH* + H*", "times": "4", "rev-vdW-DF2": [-0.65, 0.35, 10.7, 11.2, 11.5], "r²SCAN+rVV10": [-0.75, 0.35, 10.7, 11.2, 11.5], "optB88-vdW": [-0.62, 0.38, 10.4, 10.9, 11.3], "RPBE": [-0.59, 0.38, 10.4, 10.9, 11.3], "bonds_at_the_saddle": "C–H 1.55 Å", "log10_prefactor": 14.3}, {"step": "CH3NCH* → CH3N* + CH*", "times": "4", "rev-vdW-DF2": [-1.0, 0.79, 5.2, 6.6, 7.6], "r²SCAN+rVV10": [-1.09, 0.85, 4.6, 6.1, 7.2], "optB88-vdW": [-1.04, 0.75, 5.6, 7.0, 7.9], "RPBE": [-1.05, 0.79, 5.2, 6.6, 7.6], "bonds_at_the_saddle": "C–N 1.96 Å", "log10_prefactor": 13.5}, {"step": "CH3N* → CH2N* + H*", "times": "4", "rev-vdW-DF2": [-0.17, 0.48, 8.4, 9.0, 9.5], "r²SCAN+rVV10": [-0.22, 0.47, 8.4, 9.0, 9.5], "optB88-vdW": [-0.12, 0.54, 7.6, 8.4, 9.0], "RPBE": [-0.05, 0.58, 7.2, 8.1, 8.7], "bonds_at_the_saddle": "C–H 1.56 Å", "log10_prefactor": 13.2}, {"step": "CH2N* → HCN* + H*", "times": "4", "rev-vdW-DF2": [-0.71, 0.38, 10.4, 10.9, 11.2], "r²SCAN+rVV10": [-0.86, 0.31, 11.2, 11.5, 11.8], "optB88-vdW": [-0.62, 0.48, 9.3, 10.0, 10.5], "RPBE": [-0.59, 0.49, 9.3, 9.9, 10.4], "bonds_at_the_saddle": "C–H 1.35 Å", "log10_prefactor": 14.2}, {"step": "HCN* → CN* + H*", "times": "4", "rev-vdW-DF2": [-0.12, 1.12, 2.9, 4.8, 6.1], "r²SCAN+rVV10": [-0.18, 1.14, 2.7, 4.6, 5.9], "optB88-vdW": [-0.11, 1.14, 2.7, 4.6, 5.9], "RPBE": [-0.08, 1.16, 2.5, 4.4, 5.8], "bonds_at_the_saddle": "C–H 1.65 Å", "log10_prefactor": 14.6}, {"step": "CH* → C* + H*", "times": "4", "rev-vdW-DF2": [-0.01, 1.11, 2.3, 4.2, 5.5], "r²SCAN+rVV10": [-0.03, 1.18, 1.5, 3.5, 4.9], "optB88-vdW": [0.04, 1.17, 1.6, 3.6, 5.0], "RPBE": [0.16, 1.24, 0.9, 3.0, 4.5], "bonds_at_the_saddle": "C–H 1.53 Å", "log10_prefactor": 13.9}, {"step": "2 H* → H2*, with no saddle by assumption", "times": "12", "note": "Many starts of H2* fell apart as they relaxed on the learned potential PET-MAD, so the simulation lets it split and rejoin with no saddle, beside any path that has one. DFT didn't test that.", "reaction_energy_eV": {"rev-vdW-DF2": 1.01, "r²SCAN+rVV10": 1.13, "optB88-vdW": 0.99, "RPBE": 0.95}}, {"step": "H2* → H2(g)", "times": "12", "rev-vdW-DF2": [0.4, 0.4, 10.5, 11.1, 11.6], "r²SCAN+rVV10": [0.49, 0.49, 9.5, 10.3, 10.9], "optB88-vdW": [0.35, 0.35, 11.0, 11.6, 11.9], "RPBE": [0.21, 0.21, 12.6, 12.8, 13.0], "log10_prefactor": 14.7}, {"step": "Mo* → Mo(s)", "reaction_energy_eV": {"rev-vdW-DF2": -1.12, "r²SCAN+rVV10": -1.18, "optB88-vdW": -1.03, "RPBE": -0.99}}]}, {"dose": "N2H4", "sum": "2 N2H4(g) + 4 CN* + 4 C* → 8 HCN(g)", "steps": [{"step": "N2H4(g) → N2H4*", "times": "2", "rev-vdW-DF2": [-1.73, 0.0, 5.2, 5.1, 5.1], "r²SCAN+rVV10": [-1.88, 0.0, 5.2, 5.1, 5.1], "optB88-vdW": [-1.71, 0.0, 5.2, 5.1, 5.1], "RPBE": [-0.91, 0.0, 5.2, 5.1, 5.1]}, {"step": "N2H4* → NH2NH* + H*", "times": "2", "rev-vdW-DF2": [-1.25, 0.58, 8.2, 9.0, 9.6], "r²SCAN+rVV10": [-1.34, 0.59, 8.1, 8.9, 9.5], "optB88-vdW": [-1.24, 0.63, 7.7, 8.6, 9.2], "RPBE": [-1.12, 0.69, 7.0, 8.0, 8.7], "bonds_at_the_saddle": "N–H 1.30 Å", "log10_prefactor": 14.1}, {"step": "NH2NH* → NHNH* + H*", "times": "2", "rev-vdW-DF2": [-0.79, 0.97, 5.1, 6.6, 7.6], "r²SCAN+rVV10": [-0.88, 1.0, 4.8, 6.3, 7.4], "optB88-vdW": [-0.76, 1.02, 4.6, 6.1, 7.3], "RPBE": [-0.65, 1.1, 3.8, 5.5, 6.7], "bonds_at_the_saddle": "N–H 1.45 Å", "log10_prefactor": 15.1}, {"step": "NHNH* → 2 NH*", "times": "2", "rev-vdW-DF2": [-2.44, 0.22, 11.5, 11.9, 12.1], "r²SCAN+rVV10": [-2.61, 0.25, 11.3, 11.7, 12.0], "optB88-vdW": [-2.48, 0.2, 11.8, 12.1, 12.3], "RPBE": [-2.42, 0.23, 11.4, 11.8, 12.1], "bonds_at_the_saddle": "N–N 1.80 Å", "log10_prefactor": 13.9}, {"step": "NH* → H* + N*", "times": "4", "rev-vdW-DF2": [-0.2, 1.16, 2.6, 4.5, 5.9], "r²SCAN+rVV10": [-0.25, 1.21, 2.1, 4.1, 5.5], "optB88-vdW": [-0.2, 1.22, 2.0, 4.0, 5.4], "RPBE": [-0.2, 1.19, 2.4, 4.3, 5.7], "bonds_at_the_saddle": "N–H 1.30 Å", "log10_prefactor": 14.8}, {"step": "C* + N* → CN*", "times": "4", "rev-vdW-DF2": [0.51, 1.96, -7.7, -4.1, -1.5], "r²SCAN+rVV10": [0.58, 2.09, -9.1, -5.2, -2.5], "optB88-vdW": [0.52, 1.95, -7.5, -4.0, -1.4], "RPBE": [0.43, 1.84, -6.4, -3.0, -0.6], "bonds_at_the_saddle": "C–N 1.88 Å", "log10_prefactor": 13.2}, {"step": "CN* + H* → HCN*", "times": "8", "rev-vdW-DF2": [0.12, 1.24, 0.5, 2.8, 4.4], "r²SCAN+rVV10": [0.18, 1.32, -0.4, 2.1, 3.8], "optB88-vdW": [0.11, 1.25, 0.4, 2.7, 4.3], "RPBE": [0.08, 1.24, 0.5, 2.8, 4.4], "bonds_at_the_saddle": "C–H 1.65 Å", "log10_prefactor": 13.7}, {"step": "HCN* → HCN(g)", "times": "8", "rev-vdW-DF2": [3.36, 3.36, -18.3, -12.1, -7.8], "r²SCAN+rVV10": [3.65, 3.65, -21.4, -14.7, -10.0], "optB88-vdW": [3.23, 3.23, -16.9, -11.0, -6.8], "RPBE": [2.58, 2.58, -9.9, -5.2, -1.9], "log10_prefactor": 17.4}]}]}, "competing_reactions": {"fastest_steps_of_each_reactant_and_ligand": {"Mo(N(CH3)2)4*": [{"step": "Mo(N(CH3)2)4* → Mo(N(CH3)2)3* + N(CH3)2*", "values": "as above"}, {"step": "Mo(N(CH3)2)4* → Mo(CH3NCH2)(N(CH3)2)3* + H*", "rev-vdW-DF2": [-1.2, 0.39, 10.0, 10.6, 10.9], "r²SCAN+rVV10": [-1.3, 0.44, 9.6, 10.2, 10.6], "optB88-vdW": [-1.07, 0.45, 9.4, 10.0, 10.5], "RPBE": [-1.12, 0.21, 11.9, 12.1, 12.3], "bonds_at_the_saddle": "C–H 1.51 Å", "log10_prefactor": 14.0}, {"step": "Mo(N(CH3)2)4* + H* → Mo(N(CH3)2)3* + HN(CH3)2*", "rev-vdW-DF2": [-0.8, 1.39, -1.6, 1.0, 2.8], "r²SCAN+rVV10": [-0.75, 1.47, -2.4, 0.3, 2.2], "optB88-vdW": [-0.86, 1.42, -2.0, 0.6, 2.5], "RPBE": [-1.62, 1.33, -1.0, 1.5, 3.2], "bonds_at_the_saddle": "Mo–N 2.28 Å, N–H 1.35 Å", "log10_prefactor": 13.2}, {"step": "Mo(N(CH3)2)4* → Mo(N(CH3)2)4(g)", "rev-vdW-DF2": [4.01, 4.01, -20.4, -13.1, -7.9], "r²SCAN+rVV10": [4.4, 4.4, -24.6, -16.5, -10.9], "optB88-vdW": [3.98, 3.98, -20.1, -12.8, -7.7], "RPBE": [0.48, 0.48, 13.0, 13.1, 13.1], "log10_prefactor": 22.2}], "N2H4*": [{"step": "N2H4* → 2 NH2*", "rev-vdW-DF2": [-2.65, 0.28, 11.2, 11.6, 11.9], "r²SCAN+rVV10": [-2.78, 0.39, 10.0, 10.7, 11.1], "optB88-vdW": [-2.7, 0.24, 11.6, 12.0, 12.2], "RPBE": [-2.57, 0.27, 11.3, 11.7, 12.0], "bonds_at_the_saddle": "N–N 1.79 Å", "log10_prefactor": 14.1}, {"step": "N2H4* → NH2NH* + H*", "values": "as above"}, {"step": "N(CH3)2* + N2H4* → HN(CH3)2* + NH2NH*", "rev-vdW-DF2": [-0.5, 0.58, 7.6, 8.5, 9.1], "r²SCAN+rVV10": [-0.52, 0.63, 7.0, 8.0, 8.7], "optB88-vdW": [-0.53, 0.57, 7.8, 8.6, 9.2], "RPBE": [-0.64, 0.57, 7.8, 8.6, 9.2], "bonds_at_the_saddle": "N–H 1.22 Å, N–H 1.38 Å", "log10_prefactor": 13.6}, {"step": "N2H4* → N2H4(g)", "rev-vdW-DF2": [1.73, 1.73, -0.6, 2.5, 4.6], "r²SCAN+rVV10": [1.88, 1.88, -2.1, 1.2, 3.5], "optB88-vdW": [1.71, 1.71, -0.3, 2.6, 4.7], "RPBE": [0.91, 0.91, 8.2, 9.7, 10.7], "log10_prefactor": 17.7}], "N(CH3)2*": [{"step": "N(CH3)2* + N2H4* → HN(CH3)2* + NH2NH*", "values": "as above"}, {"step": "N(CH3)2* → CH3NCH2* + H*", "values": "as above"}]}, "the_precursor_alone": {"about": "One dose and purge of the precursor on the clean face at 400 °C, in rev-vdW-DF2's simulation.", "gases_given_off_less_taken_up_per_nm2": {"H2(g)": 12, "Mo(N(CH3)2)4(g)": -1.0, "N2(g)": 0.11}, "left_on_each_nm2": {"N*": 3.9, "C2*": 3.8, "C*": 0.65}, "one_of_its_routes": "Mo(N(CH3)2)4(g) → Mo(s) + 12 H2(g) + 4 C2* + 4 N*", "steps": [{"step": "Mo(N(CH3)2)4(g) → Mo(N(CH3)2)4*", "values": "as above"}, {"step": "Mo(N(CH3)2)4* → Mo(N(CH3)2)3* + N(CH3)2*", "values": "as above"}, {"step": "Mo(N(CH3)2)3* → Mo(N(CH3)2)2* + N(CH3)2*", "values": "as above"}, {"step": "Mo(N(CH3)2)2* → Mo(CH3NCH2)(N(CH3)2)* + H*", "values": "as above"}, {"step": "Mo(CH3NCH2)(N(CH3)2)* → Mo(N(CH3)2)* + CH3NCH2*", "values": "as above"}, {"step": "Mo(N(CH3)2)* → Mo* + N(CH3)2*", "values": "as above"}, {"step": "N(CH3)2* → CH3NCH2* + H*", "times": "3", "values": "as above"}, {"step": "CH3NCH2* → CH3NCH* + H*", "times": "4", "values": "as above"}, {"step": "CH3NCH* → CH3N* + CH*", "times": "4", "values": "as above"}, {"step": "CH3N* → CH2N* + H*", "times": "4", "values": "as above"}, {"step": "CH2N* → HCN* + H*", "times": "4", "values": "as above"}, {"step": "HCN* → CN* + H*", "times": "4", "values": "as above"}, {"step": "CN* → C* + N*", "times": "4", "rev-vdW-DF2": [-0.51, 1.45, -1.8, 0.8, 2.7], "r²SCAN+rVV10": [-0.58, 1.51, -2.5, 0.3, 2.2], "optB88-vdW": [-0.52, 1.43, -1.6, 1.0, 2.8], "RPBE": [-0.43, 1.41, -1.4, 1.2, 3.0], "bonds_at_the_saddle": "C–N 1.88 Å", "log10_prefactor": 13.6}, {"step": "CH* → C* + H*", "times": "4", "values": "as above"}, {"step": "2 C* → C2*", "times": "4", "rev-vdW-DF2": [-0.13, 1.65, -4.3, -1.3, 0.9], "r²SCAN+rVV10": [-0.1, 1.72, -5.0, -1.9, 0.4], "optB88-vdW": [-0.21, 1.57, -3.5, -0.6, 1.4], "RPBE": [-0.35, 1.39, -1.5, 1.1, 2.8], "bonds_at_the_saddle": "C–C 2.06 Å", "log10_prefactor": 13.2}, {"step": "2 H* → H2*, with no saddle by assumption", "times": "12", "values": "as above"}, {"step": "H2* → H2(g)", "times": "12", "values": "as above"}, {"step": "Mo* → Mo(s)", "values": "as above"}]}, "by_thermodynamics": {"about": "Each reactant's most favourable overall reaction by itself or with the film, whatever its rate, among the calculated solids and this network's gases, by rev-vdW-DF2's free energy at 300 °C.", "Mo(N(CH3)2)4": {"reaction": "23 Mo(s) + Mo(N(CH3)2)4(g) → 8 Mo2C(s) + 4 Mo2N(s) + 12 H2(g)", "electronic energy, and free energy at 200, 300 and 400 °C with each gas at 1 bar, in eV": {"rev-vdW-DF2": [-6.61, -15.47, -16.73, -18.03], "r²SCAN+rVV10": [-4.98, -13.84, -15.09, -16.4], "optB88-vdW": [-6.14, -14.99, -16.25, -17.55], "RPBE": [-2.38, -11.24, -12.49, -13.79]}, "agreement": "The functionals agree on the sign at 300 °C, where they differ by up to 4.24 eV, or 28% of its mean size."}, "N2H4": {"reaction": "4 Mo(s) + N2H4(g) → 2 Mo2N(s) + 2 H2(g)", "electronic energy, and free energy at 200, 300 and 400 °C with each gas at 1 bar, in eV": {"rev-vdW-DF2": [-2.49, -3.43, -3.52, -3.62], "r²SCAN+rVV10": [-2.29, -3.23, -3.32, -3.42], "optB88-vdW": [-2.59, -3.53, -3.63, -3.73], "RPBE": [-1.28, -2.22, -2.32, -2.42]}, "agreement": "The functionals agree on the sign at 300 °C, where they differ by up to 1.31 eV, or 41% of its mean size."}}, "decomposition_in_the_gas": {"method": "Single points in Gaussian bases in our DFT code, on PBE0-D3(BJ) structures, for the single steps that a search with the learned potential OrbMol-v2 found likeliest. Saddles have transition-state theory's rates, and bonds that break without one a ceiling, from rejoining at every collision. The rates are for 10 Pa of the vapour in 100 Pa of N2, and are forward ones alone, so less is lost where the products rejoin. Surfaces, chains and routes of several steps aren't counted, and can be far faster. Against 5 measured rates of silanes' and aluminium alkyls' eliminations at high pressure, the rates were off by a mean factor of 18.1 in ωB97M-V, 19.8 in PBE0-D3(BJ) and 86.0 in r²SCAN-D4. As free-energy barriers, in ωB97M-V, 8 differences between them of over 0.2 eV (0.68 on average) were 29% off, and 100% had the right sign. So ωB97M-V missed our pass mark (tenfold, with differences under 50% off and 85% right in sign). No transition metal's rate was checked, nor the slowing at low pressure. These rates aren't in the simulation.", "Mo(N(CH3)2)4": {"fastest_at_400_°C": "Mo(N(CH3)2)4 → Mo(N(CH3)2)3(CH3N) + CH3", "log10 of a ceiling on the calculated channels' forward rate per second at 200, 300 and 400 °C": {"ωB97M-V": [-1.0, 2.5, 5.1], "PBE0-D3(BJ)": [0.7, 4.1, 6.2], "r²SCAN-D4": [4.8, 6.6, 6.8], "ωB97M(2)": [0.7, 4.1, 6.2]}}, "N2H4": {"fastest_at_400_°C": "N2H4 → 2 NH2", "doubts": ["The total lacks N2H4 → NHNH + H2, which has no rate but may be faster."], "log10 of a ceiling on the calculated channels' forward rate per second at 200, 300 and 400 °C": {"ωB97M-V": [-16.7, -11.6, -8.0], "PBE0-D3(BJ)": [-16.1, -11.1, -7.6], "r²SCAN-D4": [-13.5, -9.0, -5.9], "ωB97M(2)": [-16.8, -11.7, -8.1], "CCSD(T)": [-15.6, -10.7, -7.3]}}}}, "simulated_growth": {"about": "Simulated every 25 °C. Growth is the metal's atoms a nm² in the last cycle, and counts from 0.15. It's unlimited, as in chemical vapour deposition, if it's over 30 or if a dose of the precursor by itself still deposits over a quarter as much after 200 to 1,900 s of it, on the shared steps, which lack any traps or routes that this cycle's add. That deposit may then still be changing, by tenfold or more. What one reactant deposits otherwise is named at about that share, and etching is a net loss of the metal. Such rates assume an endless supply of gas. Self-limited growth needn't be saturated, since the cycle may clear the residues that stop a reactant by itself. A window is where growth is self-limited, the metal's share of the deposit is within 9 at.% of the film's, the precursor doesn't go on depositing with its residues, and no foreign solid is named. One is named only if it's favoured at the end of every dose (in unlimited growth, of the precursor's), among the elements and the incomplete set of compounds, nearly all binary, that were calculated. The face also has to hold over one atom a nm² of each of its foreign elements, even if only in whole ligands, so a solid may be favoured within a window too. Of several, the one that gains most for each of its atoms is named, though another may be more stable. All four functionals put every checked deposition from a halide, a carbonyl or RuO4 too far uphill, by about half of its enthalpy's mean size, so a lack of growth, or etching, may be false even where they agree.", "doubt": "The precursor's carbon has no sink in the model's main runs, so any that stays shuts the face, and limits the growth by assumption. A lack of deposition by the precursor alone, or a window's upper end, is therefore no sign that it's stable. In the other limit, if its carbon can also become graphite with no barrier, which may be too easy, the precursor alone first goes on depositing at 525 °C in rev-vdW-DF2. Only bare C atoms and chains become graphite, so any other fragments can jam the face, and delay that by over 100 K. Near or below the simulated amounts of C*, CN*, NH* and N*, DFT's layers rebuild the face or react, so their saturation is unsure, and a real face may go on reacting.", "rev-vdW-DF2": {"outcomes": {"50 to 300 °C": "no growth of Mo, with solid C favoured", "325 °C": "no growth of Mo, with solid MoN favoured", "350 to 425 °C": "no growth of Mo, with solid MoC favoured", "450 to 650 °C": "self-limited growth, with solid MoC favoured"}, "°C": [100, 150, 200, 250, 300, 350, 400], "Mo in a cycle": [0, 0, 0, 0, 0, 0, 0.036], "Mo from the precursor alone, with no sink for its carbon": [0, 0, 0, 0, 0, 0, 0], "Mo from the precursor alone, if its residues can form solids, and its carbon graphite, with no barrier": [0.0064, 0, 0, 0, 0, 0, 0], "C left in broken ligands by its first dose": [9.6, 9.5, 8.9, 8.9, 8.8, 8.6, 8.3], "at_400_°C_where_the_cycles_give_no_growth": {"left_on_each_nm2": {"N*": 9.2, "CN*": 6.6, "C*": 0.34, "C2*": 0.3}, "most_limiting_step": "2 N* → N2*, in the dose and purge of N2H4. Its barrier on the bare face is 2.59 eV. Made ten times faster both ways, it raises the growth a few cycles later from 0.036 to 0.1, the most of 29 tried that pile up no residue. Over the last 20 of 200 more cycles the mean growth is 0.098 with that haste, and 0.036 without."}}, "r²SCAN+rVV10": {"outcomes": {"50 °C": "no growth of Mo, with solid MoC favoured", "75 to 325 °C": "no growth of Mo, with solid C favoured", "350 to 425 °C": "no growth of Mo, with solid MoN favoured", "450 to 500 °C": "no growth of Mo, with solid MoC favoured", "525 to 650 °C": "self-limited growth, with solid MoC favoured"}, "°C": [100, 150, 200, 250, 300, 350, 400], "Mo in a cycle": [0, 0, 0, 0, 0, 0, 0], "Mo from the precursor alone, with no sink for its carbon": [0, 0, 0, 0, 0, 0, 0], "Mo from the precursor alone, if its residues can form solids, and its carbon graphite, with no barrier": [0, 0, 0, 0, 0, 0, 0], "C left in broken ligands by its first dose": [8.2, 11, 9.1, 8.9, 8.9, 8.8, 8.7], "at_400_°C_where_the_cycles_give_no_growth": {"left_on_each_nm2": {"N*": 11, "CN*": 7.1}, "most_limiting_step": "HCN* → HCN(g), in the dose and purge of N2H4. Its barrier on the bare face is 3.65 eV. Made ten times faster both ways, it raises the growth a few cycles later from 0.00039 to 0.00093, the most of 30 tried that pile up no residue. Over the last 20 of 200 more cycles the mean growth is 0.00094 with that haste, and 0.00039 without."}}, "optB88-vdW": {"outcomes": {"50 to 300 °C": "no growth of Mo, with solid C favoured", "325 °C": "no growth of Mo, with solid MoN favoured", "350 °C": "no growth of Mo, with solid MoC favoured", "375 to 425 °C": "no growth of Mo, with solid C favoured", "450 °C": "self-limited growth, with solid C favoured", "475 to 600 °C": "self-limited growth, with solid MoC favoured", "625 to 650 °C": "self-limited growth, with solid Mo2C favoured"}, "°C": [100, 150, 200, 250, 300, 350, 400], "Mo in a cycle": [0, 0, 0, 0, 0, 0, 0.058], "Mo from the precursor alone, with no sink for its carbon": [0, 0, 0, 0, 0, 0, 0], "Mo from the precursor alone, if its residues can form solids, and its carbon graphite, with no barrier": [0.027, 0, 0, 0, 0, 0, 0], "C left in broken ligands by its first dose": [10, 9.2, 8.9, 8.9, 8.8, 8.6, 8.1], "at_400_°C_where_the_cycles_give_no_growth": {"left_on_each_nm2": {"N*": 8.6, "CN*": 6.2, "C*": 0.54, "C2*": 0.5}, "most_limiting_step": "2 N* → N2*, in the dose and purge of N2H4. Its barrier on the bare face is 2.63 eV. Made ten times faster both ways, it raises the growth a few cycles later from 0.058 to 0.12, the most of 29 tried that pile up no residue. Over the last 20 of 200 more cycles the mean growth is 0.12 with that haste, and 0.058 without."}}, "RPBE": {"outcomes": {"50 °C": "no growth of Mo, with solid Mo2C favoured", "75 °C": "no growth of Mo, with solid MoN favoured", "100 to 300 °C": "no growth of Mo, with solid Mo2C favoured", "325 to 425 °C": "no growth of Mo", "450 to 650 °C": "no growth of Mo, with solid Mo2C favoured"}, "°C": [100, 150, 200, 250, 300, 350, 400], "Mo in a cycle": [0, 0, 0, 0, 0, 0, 0], "Mo from the precursor alone, with no sink for its carbon": [0, 0, 0, 0, 0, 0, 0], "Mo from the precursor alone, if its residues can form solids, and its carbon graphite, with no barrier": [0, 0, 0, 0, 0, 0, 0], "C left in broken ligands by its first dose": [2.9, 2.5, 2.5, 2.6, 2.0, 1.5, 1.1], "at_400_°C_where_the_cycles_give_no_growth": {"left_on_each_nm2": {"N*": 8.0, "CN*": 2.0}, "most_limiting_step": "The face is still slowly filling with C and N, of which the doses remove less than they bring."}}, "rev-vdW-DF2, if every adsorbate crowds every other": {"50 °C": "no growth of Mo, with solid MoC favoured", "75 to 375 °C": "no growth of Mo, with solid C favoured", "400 °C": "no growth of Mo, with solid MoN favoured", "425 to 475 °C": "no growth of Mo, with solid Mo2N favoured", "500 to 525 °C": "no growth of Mo", "550 to 650 °C": "self-limited growth"}}, "one_simulated_cycle": {"about": "Cycle 15 of rev-vdW-DF2's simulation at 450 °C, on each nm². Only the largest amounts are given.", "doses": [{"dose": "Mo(N(CH3)2)4", "gases_given_off_less_taken_up": {"H2(g)": 2.4, "N2(g)": 1.4, "Mo(N(CH3)2)4(g)": -0.2, "HCN(g)": 0.007}, "left_after_its_purge": {"N*": 8.1, "C2*": 2.8, "CN*": 2.8, "C*": 1.4}}, {"dose": "N2H4", "gases_given_off_less_taken_up": {"H2(g)": 31, "N2H4(g)": -16, "N2(g)": 14, "HCN(g)": 1.6}, "left_after_its_purge": {"N*": 8.1, "CN*": 4.7, "C2*": 1.3, "C*": 0.92}}]}, "simulated_window_up_to_400_°C": {"rev-vdW-DF2": "none", "r²SCAN+rVV10": "none", "optB88-vdW": "none", "RPBE": "none", "agreement": "No functional has one.", "rev-vdW-DF2, if every adsorbate crowds every other": "none"}}